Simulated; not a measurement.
{"formula": "RbKCd2Br6", "space_group": "C2/c", "property": "orbital make-up of the electronic states", "method": {"name": "r²SCAN+rVV10, with Löwdin's projections of the states", "program": "our DFT code", "known_error": "In our tests on 61 crystals, our DFT code and VASP agreed within 0.05 eV on a centre and 1 point on a share nine times in ten, but another choice of orbitals often changes a share by 10 to 60% of itself, and typically moves a centre by 0.1 eV, or by 0.3 for an early metal's d and 0.7 for a metal's p."}, "notes": ["Our DFT code projects the states on free atoms' orbitals, made orthogonal by Löwdin's method, and our own script averages over energy, so counts and shares are approximate.", "A shell's centre is the mean energy of the middle 80% of its filled states, over all its element's atoms, and its marks are the means around their 10% and 90% points. Its count includes its share of the bonds, so a formally empty shell has one too.", "In our tests against measurement (in arXiv:1505.05245 and arXiv:2007.11150), r²SCAN put the d states of Zn and Cd 1.6 to 3.2 eV too high.", "Energies are from the valence-band top, and states are counted down to −17 eV. A shell may have gaps between its marks, so its centre is a mean and needn't be a level. Weight in a distant band can pull a mark far out, and the centre too.", "The shares of the highest filled and the lowest empty state are means over any states that are degenerate with them. Those within 0.3 eV can differ, since a flatter band nearby can outweigh that state.", "These states are calculated without spin–orbit coupling, which would split Br 4p and Rb 4p.", "The remaining notes are on the crystal's structure and ground state.", "The gap of a halide in r²SCAN+rVV10 is typically 25 to 35% too narrow, by our tests."], "caution": "Some of these results are doubtful; see the notes after them.", "values": {"filled_shells": {"Rb 4p": {"electrons_per_atom": 6.0, "centre_eV": -9.18, "lower_mark_eV": -9.4, "upper_mark_eV": -9.1}, "K 3p": {"electrons_per_atom": 6.0, "centre_eV": -11.83, "lower_mark_eV": -11.9, "upper_mark_eV": -11.8}, "Cd 4d": {"electrons_per_atom": 10.0, "centre_eV": -7.06, "lower_mark_eV": -7.2, "upper_mark_eV": -7.0}, "Br 4p": {"electrons_per_atom": 5.7, "centre_eV": -1.11, "lower_mark_eV": -2.7, "upper_mark_eV": -0.2}}, "shares_within_0.3_eV_of_the_valence_band_top_percent": {"Br 4p": 98, "Cd 4d": 1, "the rest": 1}, "shares_within_0.3_eV_of_the_conduction_band_bottom_percent": {"Br 4p": 18, "the rest": 82}, "shares_of_the_highest_filled_state_percent": {"Br 4p": 98, "Cd 4d": 1, "the rest": 1}, "shares_of_the_lowest_empty_state_percent": {"Br 4p": 14, "the rest": 85}}, "structure": {"cell": {"a": 14.929, "b": 11.69, "c": 7.716, "beta": 100.29}, "sites": [["Rb", "4e", 0, 0.0291, 0.25], ["K", "4e", 0, 0.6642, 0.25], ["Cd", "8f", 0.2286, 0.3842, 0.1715], ["Br", "8f", 0.1325, 0.1552, 0.5833], ["Br", "8f", 0.1471, 0.1857, 0.0727], ["Br", "8f", 0.1366, 0.4691, 0.448]], "relaxed_in": "r²SCAN+rVV10", "starting_structure": "a calculated one from the Alexandria database"}, "ground_state": {"method": "r²SCAN+rVV10", "program": "our DFT code", "energy_above_hull_meV_per_atom": 88, "magnetic_order": "none"}, "notes_on_the_results": {"notes": ["The highest energy at which Rb 4p holds most of the states is −9.00 eV, and the next band begins 1.75 eV above that. The highest energy at which K 3p holds most of the states is −11.80 eV, and the next band begins 2.30 eV above that.", "The rest of the states lies in shells that aren't named, such as most elements' outer s, or in no orbital, as between the atoms. At the conduction-band bottom it is so large that the named shells are a poor description. Most metals' empty p shells aren't projected on, so their neighbours' counts and shares take in part of that weight.", "The remaining notes are on the crystal's structure and ground state.", "The crystal's relaxation moved far from the starting structure."]}, "run_times": {"this_property": ["Our DFT code, r²SCAN+rVV10 single point with density of states (20 atoms, 36 k-points, 288-point k-mesh for the density of states): 64 s on 16 vCPUs (Intel Xeon)."]}}